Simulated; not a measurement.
{"formula": "In2(CN2)3", "space_group": "R-3c", "property": "band gap under pressure", "method": {"name": "r²SCAN, from cells of slightly less and more volume with the shape and atoms relaxed, at 0 K", "program": "dft", "known_error": "In our tests of r²SCAN on nine mostly stiff crystals without moments, the gap's dE/d ln V was on average 1.0 eV from the measured one and its dE/dP 7 meV per GPa, though a soft crystal's error per GPa can be many times that."}, "notes": ["The remaining notes are on the crystal's structure and ground state.", "The gap in r²SCAN is typically 20 to 30% too narrow, by our tests."], "structure": {"cell": {"a": 6.094, "c": 28.914}, "sites": [["In", "12c", 0, 0, 0.1638], ["C", "18e", 0.303, 0, 0.25], ["N", "36f", 0.0047, 0.3987, 0.9574]], "relaxed_in": "r²SCAN", "starting_structure": "a calculated one from the Alexandria database"}, "values": {"gap_slope_with_pressure_meV_per_GPa": 24.1, "gap_slope_with_log_volume_eV": -1.65, "least_direct_gap_slope_with_log_volume_eV": -1.65, "hydrostatic_bulk_modulus_GPa": 68.3}, "ground_state": {"method": "r²SCAN", "program": "dft", "energy_above_hull_meV_per_atom": 0, "band_gap_eV": 2.63, "magnetic_order": "none"}, "notes_on_the_results": {"notes": ["With 2% less and more volume (steps of 0.02 in ln V), and the shape and atoms relaxed, the pressure changes by +1.38 and −1.35 GPa, which is a bulk modulus of 68.3 GPa. Each 1% of volume changes a by 0.49% and c by 0.02%.", "The r²SCAN gap changes by +32 meV when squeezed and by −34 meV when stretched, so dE/d ln V is −1.65 eV and dE/dP is 24.1 meV per GPa.", "The gap stays direct, so the least direct gap has nearly the same slope."]}, "run_times": {"this_property": ["r²SCAN relaxation in a fixed cell, 5 runs (22 atoms, 196 k-points): from 10 s (2 steps) to 21 s (5 steps) on 16 vCPUs (AMD EPYC), summing to 71 s.", "r²SCAN single point with band energies, 3 runs (22 atoms, 32 k-points, bands at 21 k-points): 13 to 15 s each on 4 vCPUs (AMD EPYC), summing to 42 s.", "Together these used 22 vCPU-minutes."]}}